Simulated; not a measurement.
{"series": "Binding of F⁻, to give Ce(III) with n × fluoride, at a net charge of +3 − n", "what_changes": "the number of ligands, n", "about": "These values are gathered from the members' own records, and the series may have further members that aren't given here. A pair of members is compared in the methods that have both. The methods disagree on it if two put it in opposite orders, each by more than any stated margin, and it's otherwise too close to tell if one is within that margin. Signs are counted likewise. A percentage is null where the mean size is within the margin. Agreement between methods doesn't show that they're right.", "quantities": [{"quantity": "log₁₀ K of binding, with 12 outer waters", "methods_and_checks": ["Single points in def2-TZVPD and SMD water, with any CCSD(T) in a local approximation (DLPNO) and near its basis limit, on B3LYP-D4's structures and vibrations of the lowest forms that a learned potential proposed, at 25 °C. Any CCSD(T) has ωB97M-V's outer waters. All methods share their arrangements, which scatter by about 6 kJ/mol a solute, so small differences between members may be chance. Against 553 binding constants that were measured, or follow from measured constants, ωB97M-V's values with 12 outer waters were 2.5 powers of ten off on average (50% of their mean size), with a mean error of +1.8. The other methods' average misses were: PBE0-D3(BJ) 3.3, r²SCAN-D4 2.9, CCSD(T) 2.5 (on 131). Between like-charged cases that differ only in the ion or the ligand, the 2741 changes were off by 67% of their measured mean size, and 92% of the 1754 of a power of ten or more had the right sign. Within one oxidation state, the 2708 changes were off by 67% of their measured mean size, and 92% of the 1736 of a power of ten or more had the right sign. The check of ωB97M-V, whose marks were 2 powers of ten, 50% and 85%, was missed."], "members": [{"member": "n = 1", "note": "[Ce(H₂O)₈]³⁺ + F⁻ ⇌ [CeF(H₂O)₇]²⁺ + H₂O. Its record lists a doubt.", "ωB97M-V": 3.2, "PBE0-D3(BJ)": 3.0, "r²SCAN-D4": 3.8}, {"member": "n = 2", "note": "[CeF(H₂O)₇]²⁺ + F⁻ ⇌ [CeF₂(H₂O)₆]⁺ + H₂O. Its record lists a doubt.", "ωB97M-V": 5.4, "PBE0-D3(BJ)": 4.3, "r²SCAN-D4": 4.5}, {"member": "n = 3", "note": "[CeF₂(H₂O)₆]⁺ + F⁻ ⇌ [CeF₃(H₂O)₄] + 2 H₂O.", "ωB97M-V": -2.2, "PBE0-D3(BJ)": 0.9, "r²SCAN-D4": -1.0}, {"member": "n = 4", "note": "[CeF₃(H₂O)₄] + F⁻ ⇌ [CeF₄(H₂O)₃]⁻ + H₂O.", "ωB97M-V": -0.4, "PBE0-D3(BJ)": -1.0, "r²SCAN-D4": -0.3}, {"member": "n = 5", "note": "[CeF₄(H₂O)₃]⁻ + F⁻ ⇌ [CeF₅(H₂O)]²⁻ + 2 H₂O.", "ωB97M-V": -2.4, "PBE0-D3(BJ)": -1.3, "r²SCAN-D4": -2.8}, {"member": "n = 6", "note": "[CeF₅(H₂O)]²⁻ + F⁻ ⇌ [CeF₆]³⁻ + H₂O.", "ωB97M-V": 0.8, "PBE0-D3(BJ)": 0.5, "r²SCAN-D4": 0.6}], "agreement": {"margin": 0.5, "all methods": {"on_each_member's_sign": {"agree": 3, "disagree": 1, "too_close_to_tell": 2}, "on_each_pair's_order": {"agree": 11, "disagree": 1, "too_close_to_tell": 3}}, "PBE0-D3(BJ) against ωB97M-V": {"on_each_member's_sign": {"agree": 3, "disagree": 1, "too_close_to_tell": 2}, "on_each_pair's_order": {"agree": 11, "disagree": 1, "too_close_to_tell": 3}, "mean_difference": 0.333, "mean_absolute_difference_as_percent_of_the_mean_size": 44.4, "mean_absolute_difference_in_changes_between_members_as_percent_of_their_mean_size": 46.5}, "r²SCAN-D4 against ωB97M-V": {"on_each_member's_sign": {"agree": 5, "disagree": 0, "too_close_to_tell": 1}, "on_each_pair's_order": {"agree": 14, "disagree": 0, "too_close_to_tell": 1}, "mean_difference": 0.0667, "mean_absolute_difference_as_percent_of_the_mean_size": 23.6, "mean_absolute_difference_in_changes_between_members_as_percent_of_their_mean_size": 24.5}}}, {"quantity": "log₁₀ K of binding, with no outer waters", "methods_and_checks": ["Single points in def2-TZVPD and SMD water, with any CCSD(T) in a local approximation (DLPNO) and near its basis limit, on B3LYP-D4's structures and vibrations of the lowest forms that a learned potential proposed, at 25 °C. Each species' form was chosen by ωB97M-V, allowing for outer waters, and so needn't be its lowest without them, or in another method. Against 553 binding constants that were measured, or follow from measured constants, ωB97M-V's values with no outer waters were 9.3 powers of ten off on average (185% of their mean size), with a mean error of +9.3. The other methods' average misses were: PBE0-D3(BJ) 10.0, r²SCAN-D4 10.1, LC-ωPBE-D3(BJ) 10.4, CCSD(T) 9.1 (on 188). Between like-charged cases that differ only in the ion or the ligand, the 2741 changes were off by 121% of their measured mean size, and 93% of the 1754 of a power of ten or more had the right sign. Within one oxidation state, the 2708 changes were off by 120% of their measured mean size, and 93% of the 1736 of a power of ten or more had the right sign. The check of ωB97M-V, whose marks were 2 powers of ten, 50% and 85%, was missed."], "members": [{"member": "n = 1", "note": "[Ce(H₂O)₈]³⁺ + F⁻ ⇌ [CeF(H₂O)₇]²⁺ + H₂O. Its record lists a doubt.", "ωB97M-V": 18.2, "PBE0-D3(BJ)": 18.5, "r²SCAN-D4": 20.3, "LC-ωPBE-D3(BJ)": 17.7}, {"member": "n = 2", "note": "[CeF(H₂O)₇]²⁺ + F⁻ ⇌ [CeF₂(H₂O)₆]⁺ + H₂O. Its record lists a doubt.", "ωB97M-V": 15.0, "PBE0-D3(BJ)": 15.3, "r²SCAN-D4": 16.5, "LC-ωPBE-D3(BJ)": 14.5}, {"member": "n = 3", "note": "[CeF₂(H₂O)₆]⁺ + F⁻ ⇌ [CeF₃(H₂O)₄] + 2 H₂O.", "ωB97M-V": 12.6, "PBE0-D3(BJ)": 13.8, "r²SCAN-D4": 14.2, "LC-ωPBE-D3(BJ)": 13.0}, {"member": "n = 4", "note": "[CeF₃(H₂O)₄] + F⁻ ⇌ [CeF₄(H₂O)₃]⁻ + H₂O.", "ωB97M-V": 9.9, "PBE0-D3(BJ)": 10.3, "r²SCAN-D4": 11.4, "LC-ωPBE-D3(BJ)": 9.3}, {"member": "n = 5", "note": "[CeF₄(H₂O)₃]⁻ + F⁻ ⇌ [CeF₅]²⁻ + 3 H₂O.", "ωB97M-V": 11.6, "PBE0-D3(BJ)": 12.4, "r²SCAN-D4": 11.4, "LC-ωPBE-D3(BJ)": 13.0}, {"member": "n = 6", "note": "[CeF₅]²⁻ + F⁻ ⇌ [CeF₆]³⁻.", "ωB97M-V": 6.0, "PBE0-D3(BJ)": 4.7, "r²SCAN-D4": 7.1, "LC-ωPBE-D3(BJ)": 4.4}], "agreement": {"margin": 0.5, "all methods": {"on_each_member's_sign": {"agree": 6, "disagree": 0}, "on_each_pair's_order": {"agree": 13, "disagree": 0, "too_close_to_tell": 2}}, "PBE0-D3(BJ) against ωB97M-V": {"on_each_member's_sign": {"agree": 6, "disagree": 0}, "on_each_pair's_order": {"agree": 15, "disagree": 0}, "mean_difference": 0.283, "mean_absolute_difference_as_percent_of_the_mean_size": 5.9, "mean_absolute_difference_in_changes_between_members_as_percent_of_their_mean_size": 18.2}, "r²SCAN-D4 against ωB97M-V": {"on_each_member's_sign": {"agree": 6, "disagree": 0}, "on_each_pair's_order": {"agree": 14, "disagree": 0, "too_close_to_tell": 1}, "mean_difference": 1.27, "mean_absolute_difference_as_percent_of_the_mean_size": 10.9, "mean_absolute_difference_in_changes_between_members_as_percent_of_their_mean_size": 16.8}, "LC-ωPBE-D3(BJ) against ωB97M-V": {"on_each_member's_sign": {"agree": 6, "disagree": 0}, "on_each_pair's_order": {"agree": 14, "disagree": 0, "too_close_to_tell": 1}, "mean_difference": -0.233, "mean_absolute_difference_as_percent_of_the_mean_size": 6.8, "mean_absolute_difference_in_changes_between_members_as_percent_of_their_mean_size": 23.3}}}, {"quantity": "the product's shortest bond from the centre to that ligand, in Å", "methods_and_checks": ["B3LYP-D4 in C-PCM water, with no outer waters. Each species' form was chosen by ωB97M-V, allowing for outer waters, and so needn't be its lowest without them, or in another method."], "members": [{"member": "n = 1", "note": "In [CeF(H₂O)₇]²⁺.", "B3LYP-D4": 2.187}, {"member": "n = 2", "note": "In [CeF₂(H₂O)₆]⁺.", "B3LYP-D4": 2.221}, {"member": "n = 3", "note": "In [CeF₃(H₂O)₄].", "B3LYP-D4": 2.227}, {"member": "n = 4", "note": "In [CeF₄(H₂O)₃]⁻.", "B3LYP-D4": 2.248}, {"member": "n = 5", "note": "In [CeF₅]²⁻.", "B3LYP-D4": 2.271}, {"member": "n = 6", "note": "In [CeF₆]³⁻.", "B3LYP-D4": 2.334}]}]}